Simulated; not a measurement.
{"formula": "TiPd5P", "space_group": "P4/mmm", "property": "orbital make-up of the electronic states", "method": {"name": "r²SCAN, with Löwdin's projections of the states", "program": "our DFT code", "known_error": "In our tests on 61 crystals, our DFT code and VASP agreed within 0.05 eV on a centre and 1 point on a share nine times in ten, but another choice of orbitals often changes a share by 10 to 60% of itself, and typically moves a centre by 0.1 eV, or by 0.3 for an early metal's d and 0.7 for a metal's p."}, "notes": ["Our DFT code projects the states on free atoms' orbitals, made orthogonal by Löwdin's method, and our own script averages over energy, so counts and shares are approximate.", "A shell's centre is the mean energy of the middle 80% of its filled states, over all its element's atoms, and its marks are the means around their 10% and 90% points. Its count includes its share of the bonds, so a formally empty shell has one too.", "Energies are from the Fermi level, and states are counted down to −12 eV, or −17 for Ti 3d and P 3p. A shell may have gaps between its marks, so its centre is a mean and needn't be a level. Weight in a distant band can pull a mark far out, and the centre too.", "Densities of states are of both spins, and are converged to about 5%, except beside narrow peaks and in dips. Those at the Fermi level are averaged over about 0.1 eV, so beside a steep edge they take in its tail.", "The rest of the states lies in shells that aren't named, such as most elements' outer s, or in no orbital, as between the atoms. Most metals' empty p shells aren't projected on, so their neighbours' counts and shares take in part of that weight."], "caution": "The crystal's structure or ground state is in some doubt; see the notes after the results.", "values": {"filled_shells": {"Ti 3d": {"electrons_per_atom": 2.6, "centre_eV": -2.88, "lower_mark_eV": -5.3, "upper_mark_eV": -0.3}, "Pd 4d": {"electrons_per_atom": 9.2, "centre_eV": -3.84, "lower_mark_eV": -5.8, "upper_mark_eV": -2.0}, "P 3p": {"electrons_per_atom": 3.6, "centre_eV": -5.51, "lower_mark_eV": -7.3, "upper_mark_eV": -1.3}}, "states_at_the_fermi_level_per_eV_per_atom": 0.49, "mean_states_per_eV_per_atom_in_ranges_from_the_fermi_level": {"−1.5 to 0 eV": 0.33, "−0.3 to 0 eV": 0.49, "0 to 0.3 eV": 0.51, "0 to 1.5 eV": 0.96}, "shares_at_the_fermi_level_percent": {"Pd 4d": 37, "Ti 3d": 31, "P 3p": 13, "the rest": 19}, "states_at_the_fermi_level_per_eV_per_atom_of_its_element": {"Ti 3d": 1.07, "Pd 4d": 0.25, "P 3p": 0.44}}, "structure": {"cell": {"a": 3.92, "c": 6.802}, "sites": [["Ti", "1a", 0, 0, 0], ["Pd", "1c", 0.5, 0.5, 0], ["Pd", "4i", 0, 0.5, 0.2883], ["P", "1d", 0.5, 0.5, 0.5]], "relaxed_in": "r²SCAN", "starting_structure": "a calculated one, made by putting other elements into a structure from the Materials Project or the Crystallography Open Database and relaxing it with the learned potential PET-OMat"}, "ground_state": {"method": "r²SCAN", "program": "our DFT code", "energy_above_hull_meV_per_atom": 0, "magnetic_order": "antiferromagnetic"}, "notes_on_the_results": {"notes": ["Within 1.5 eV of the Fermi level the density of states, per eV and atom and averaged over about 0.1 eV, is highest (1.76) at +0.60 eV. It stays above half of that from +0.43 to +1.08 eV. Within 1.5 eV of the Fermi level it is lowest (0.15) at −0.50 eV.", "The remaining notes are on the crystal's structure and ground state.", "DFT often gives a metal weak moments that the real one lacks, so this one's may not be real."]}, "run_times": {"this_property": ["Our DFT code, r²SCAN single point with density of states (14 atoms, 7×7×7 k-mesh, 13×13×13 k-mesh for the density of states, spin-polarised): 65 s on 16 vCPUs (AMD EPYC)."]}}